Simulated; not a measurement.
{"formula": "CsAuI2", "space_group": "C2/m", "property": "spin–orbit splittings at the band edges", "method": {"name": "r²SCAN with spin–orbit coupling", "program": "dft", "known_error": "In our tests on 11 semiconductors with no atom heavier than tellurium, r²SCAN's split-off energies were typically 5% under the measured ones (in Carrier and Wei, arXiv:cond-mat/0403409), while its gaps are usually too narrow, and its spin splittings have had only one test against measurement (Sakano et al., arXiv:1205.3005)."}, "notes": ["The bands, and so the gap, were made self-consistent with spin–orbit coupling, with no atom moved.", "The crystal has an inversion, which with time reversal keeps every level twofold, so no band's spins are split.", "Coordinates of k are in the reciprocal axes of the conventional cell.", "The remaining notes are on the crystal's structure and ground state.", "In our tests on compounds of Rh, Ir, Pd, Pt or Au with oxygen or a halogen, the gap in r²SCAN+rVV10 was typically 30 to 50% narrower than HSE06's, which may itself be too wide.", "With spin–orbit coupling a gap in r²SCAN+rVV10 is usually too narrow, so it needn't be nearer the real one than the gap without."], "caution": "The crystal's structure or ground state is in some doubt; see the notes after the results.", "values": {"r²SCAN_gap_without_the_coupling_eV": 3.15, "r²SCAN_gap_with_the_coupling_eV": 2.96, "valence_top_at": "zone-boundary point k = (0.5, 0.5, −0.5)", "conduction_bottom_at": "zone-boundary point k = (0, 1, 0)", "valence_spin_splitting_meV": 0, "valence_spin_splitting_coefficient_α_eV_Å": 0, "conduction_spin_splitting_meV": 0, "conduction_spin_splitting_coefficient_α_eV_Å": 0}, "structure": {"cell": {"a": 6.845, "b": 6.68, "c": 7.795, "beta": 110.47}, "sites": [["Cs", "2a", 0, 0, 0], ["Au", "2c", 0, 0, 0.5], ["I", "4i", 0.3789, 0, 0.7221]], "relaxed_in": "r²SCAN+rVV10", "starting_structure": "a calculated one from the Alexandria database"}, "ground_state": {"method": "r²SCAN+rVV10", "program": "dft", "energy_above_hull_meV_per_atom": 97, "magnetic_order": "none"}, "notes_on_the_results": {"notes": ["Without the coupling, neither edge is a threefold level that lies clear of the other bands, so no split-off energy is given.", "The remaining notes are on the crystal's structure and ground state.", "The crystal's relaxation moved far from the starting structure.", "Another structure of this formula, one from Alexandria in space group P3_121, lies 8 meV per atom below the crystal."]}, "run_times": {"this_property": ["r²SCAN single point, 2 runs (4 atoms): 7 s (60 k-points) and 12 s (243 k-points) on 4 vCPUs (Intel Xeon).", "r²SCAN single point with band energies, 2 runs (4 atoms, 60 k-points): 9 s (bands at 66 k-points) and 17 s (bands at 128 k-points) on 4 vCPUs (Intel Xeon).", "r²SCAN+SOC single point with band energies (4 atoms, 60 k-points, with a search for the band edges over many further k-points): 15 s on 16 vCPUs (Intel Xeon).", "Together these used 7.0 vCPU-minutes."]}}